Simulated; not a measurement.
{"formula": "Ac2H2TeSe", "space_group": "P-3m1", "property": "spin–orbit splittings at the band edges", "method": {"name": "r²SCAN with spin–orbit coupling", "program": "dft", "known_error": "In our tests on 11 semiconductors with no atom heavier than tellurium, r²SCAN's split-off energies were typically 5% under the measured ones (in Carrier and Wei, arXiv:cond-mat/0403409), while its gaps are usually too narrow, and its spin splittings have had only one test against measurement (Sakano et al., arXiv:1205.3005)."}, "notes": ["The bands, and so the gap, were made self-consistent with spin–orbit coupling, with no atom moved.", "The crystal has an inversion, which with time reversal keeps every level twofold, so no band's spins are split.", "The remaining notes are on the crystal's structure and ground state.", "The gap in r²SCAN is typically 20 to 30% too narrow, by our tests.", "With spin–orbit coupling a gap in r²SCAN is usually too narrow, so it needn't be nearer the real one than the gap without."], "structure": {"cell": {"a": 4.36, "c": 8.689}, "sites": [["Ac", "2d", "1/3", "2/3", 0.2644], ["H", "2d", "1/3", "2/3", 0.7368], ["Te", "1a", 0, 0, 0], ["Se", "1b", 0, 0, 0.5]], "relaxed_in": "r²SCAN", "starting_structure": "a calculated one from the Alexandria database"}, "values": {"r²SCAN_gap_without_the_coupling_eV": 2.61, "r²SCAN_gap_with_the_coupling_eV": 2.39, "valence_top_at": "Γ", "conduction_bottom_at": "Γ", "valence_spin_splitting_meV": 0, "valence_spin_splitting_coefficient_α_eV_Å": 0, "conduction_spin_splitting_meV": 0, "conduction_spin_splitting_coefficient_α_eV_Å": 0}, "ground_state": {"method": "r²SCAN", "program": "dft", "energy_above_hull_meV_per_atom": 3, "magnetic_order": "none"}, "notes_on_the_results": {"notes": ["Without the coupling, the valence edge at Γ has three levels within 158 meV. With it, the second pair of levels there lies 107 meV lower than the first, and the third 602 meV lower. The closest fit to one threefold level has a split-off energy of 531 meV. That doesn't count as a value, since without the coupling another level lies 464 meV lower, and the coupling here may be strong enough to mingle the two.", "Without the coupling, the conduction edge isn't a threefold level that lies clear of the other bands, so it gets no split-off energy."]}, "run_times": {"this_property": ["r²SCAN+SOC single point with band energies (6 atoms, 81 k-points, with a search for the band edges over many further k-points): 40 s on 16 vCPUs (Intel Xeon)."]}}